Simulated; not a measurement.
{"formula": "CaLaY2", "space_group": "P4mm", "property": "Bader charges", "method": {"name": "r²SCAN, with Bader's analysis of the density", "program": "our DFT code", "known_error": "In our tests on over 100 crystals, our DFT code's and VASP's mean charges of an element differed by 0.01 e in the median, and by about 0.3 e at most, in perchlorates, where our DFT code's match a calculation with all the electrons."}, "notes": ["A Bader charge is not an oxidation state: in a salt it's usually smaller, and in an alloy it also counts how the atoms share the space.", "Our own script averages the atoms' charges, and gives any maximum of the density on a bond between two like atoms of a non-metal or metalloid to those atoms.", "Electrons between the atoms, as in an electride, count as an atom's unless the density has a maximum there.", "The remaining notes are on the crystal's structure and ground state.", "r²SCAN can give a metal moments that are too large, or that the real one lacks, and can choose the wrong order."], "caution": "Some of these results are doubtful; see the notes after them.", "values": {"mean_charges_e": {"Ca": 0.93, "La": -0.47, "Y": null}, "mean_basin_volumes_Å3": {"Ca": 22.8, "La": 46.9, "Y": 38.0}, "electrons_outside_the_atoms_per_formula_unit": null}, "structure": {"cell": {"a": 3.751, "c": 10.506}, "sites": [["Ca", "1a", 0, 0, 0], ["La", "1b", 0.5, 0.5, 0.2726], ["Y", "1a", 0, 0, 0.5105], ["Y", "1b", 0.5, 0.5, 0.7328]], "relaxed_in": "r²SCAN", "starting_structure": "a calculated one from the Alexandria database"}, "ground_state": {"method": "r²SCAN", "program": "our DFT code", "energy_above_hull_meV_per_atom": 58, "magnetic_order": "antiferromagnetic"}, "notes_on_the_results": {"notes": ["The density has maxima away from the nuclei, whose 0.21 electrons per formula unit belong to no atom.", "Some are so faint that a small change of the density could remove them. Y has −0.13 e with them and about −0.23 without, so its charge is not settled.", "The remaining notes are on the crystal's structure and ground state.", "Against the structure on which the magnetic orders were first compared, the lowest one's relaxation strains the crystal by up to 2.4% and shifts atoms by up to 0.07 Å."]}, "run_times": {"this_property": ["Our DFT code, r²SCAN single point with Bader charges (8 atoms, 676 k-points, spin-polarised): 63 s on 16 vCPUs (AMD EPYC)."]}}